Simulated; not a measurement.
{"formula": "Pd6GaSn", "space_group": "P4/mmm", "property": "Mössbauer parameters", "of": {"nucleus": "119Sn"}, "method": {"name": "r²SCAN", "program": "dft", "known_error": "In our tests its isomer shifts missed 27 measured ones by 0.12 mm/s on average, and its splittings were typically a quarter off, and too large for tin(II)."}, "notes": ["The parameters are for atoms at rest. Velocities are for the γ ray of 23.87 keV. The splitting has the sign of eQVzz, for the excited level's tabulated quadrupole moment Q of −132 mb (Stone, IAEA, INDC(NDS)-0833, 2021).", "The isomer shift is against CaSnO₃ or SnO₂, from the density at the nucleus by a straight line that is fitted to the measured shifts of 27 sites. How well it ranks similar crystals hasn't been tested.", "Spin–orbit coupling is left out, which can move the gradients at and beside Sn. In our tests it moved some heavy elements' by next to nothing, and Bi's in Bi₂Se₃ by over half."], "values": {"sites": {"Sn": {"isomer_shift_mm_per_s": 1.66, "quadrupole_splitting_mm_per_s": -0.05, "Vzz_1e21_V_per_m2": 0.55, "asymmetry": 0, "Vzz_axis": "along c"}}}, "structure": {"cell": {"a": 3.966, "c": 7.805}, "sites": [["Pd", "1a", 0, 0, 0], ["Pd", "1b", 0, 0, 0.5], ["Pd", "4i", 0, 0.5, 0.2415], ["Ga", "1c", 0.5, 0.5, 0], ["Sn", "1d", 0.5, 0.5, 0.5]], "relaxed_in": "r²SCAN", "starting_structure": "a calculated one from the Alexandria database"}, "ground_state": {"method": "r²SCAN", "program": "dft", "energy_above_hull_meV_per_atom": 37, "magnetic_order": "none"}, "notes_on_the_results": {"notes": ["By Löwdin's projections, Sn's valence shell holds 1.40 s and 2.47 p electrons, of which the p orbital along the axis of Vzz holds 0.81 electrons, and the two across it 0.83 each on average. These counts move charge from anions to cations, so they compare only between sites with like neighbours, and to about 0.03 electron. In our tests an imbalance of under 0.2 electron followed the gradient poorly. In a few test crystals an s electron was worth about +3.6 mm/s of shift, and a p electron −0.4."]}, "run_times": {"this_property": ["r²SCAN single point with electric field gradients (8 atoms, 3,150 k-points): 17 s on 16 vCPUs (AMD EPYC).", "r²SCAN single point with electric field gradients (8 atoms, 1,536 k-points): 39 s on 4 vCPUs (AMD EPYC).", "r²SCAN single point (8 atoms, 810 k-points): 23 s on 4 vCPUs (AMD EPYC).", "Together these used 8.7 vCPU-minutes."]}}